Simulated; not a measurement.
{"formula": "TlNiUS3", "space_group": "Cmcm", "property": "band gap", "method": {"name": "HSE06, without phonons or spin–orbit coupling", "program": "dft", "known_error": "We have no test on such magnets, and in our tests on four magnetic dioxides of actinides HSE06 missed the measured gap by 0.3 eV on average."}, "notes": ["The least direct gap is taken within one spin.", "Spin–orbit coupling, which is left out, may narrow this gap.", "In our tests on 202 insulators with thallium, it took 0.15 eV off the gap in the median, and up to 1.0.", "HSE06's band edges were sought on its k-mesh, at points where the ground state's bands lie at or near their edges, and where its own levels pointed to a narrower gap. So a place that symmetry doesn't fix is usually taken from those bands, and is only rough.", "HSE06 can open a false gap in a magnetic chalcogenide, pnictide or intermetallic compound of V, Cr, Fe, Co or Ni that is really a metal, or make a real gap far too wide: in one of our tests three times the measured one.", "HSE06 with spin–orbit coupling isn't set up here for magnets.", "Coordinates of k are in the reciprocal axes of the conventional cell.", "The remaining notes are on the crystal's structure and ground state.", "A partly filled 5f shell has several states in r²SCAN, and a calculation can end in one that is up to 0.1 eV per atom above the lowest, with another gap and another ranking of the magnetic orders.", "The ground state's moments on uranium are the spins alone, without the orbital moments that spin–orbit coupling brings. The real moments on uranium, and their order, may be quite different, or they may vanish.", "r²SCAN puts the filled 5f levels of uranium too high and the empty ones too low, which can close a gap, and then makes its magnetic order unreliable.", "Without a U, r²SCAN can turn an insulating sulfide or selenide with moments into a metal, as r²SCAN did GaV₄S₈ in our tests, though most such metals had no gap in HSE06 either.", "r²SCAN can give a metal moments that are too large, or that the real one lacks, and can choose the wrong order."], "caution": "The crystal's structure or ground state is in some doubt; see the notes after the results.", "structure": {"cell": {"a": 3.88, "b": 14.087, "c": 10.229}, "sites": [["Tl", "4c", 0, 0.2541, 0.25], ["Ni", "4c", 0, 0.5319, 0.25], ["U", "4a", 0, 0, 0], ["S", "4c", 0, 0.9458, 0.25], ["S", "8f", 0, 0.3773, 0.5673]], "relaxed_in": "r²SCAN", "starting_structure": "a calculated one from the Open Quantum Materials Database"}, "values": {"band_gap_eV": 1.81, "gap_type": "indirect", "valence_top_at": "Γ", "conduction_bottom_at": "near k = (0.33, 1, 0)", "least_direct_gap_eV": 1.87, "least_direct_gap_at": "zone-boundary point k = (0, 1, 0)", "band_gap_with_spin_orbit_eV": null}, "ground_state": {"method": "r²SCAN", "program": "dft", "energy_above_hull_meV_per_atom": 0, "band_gap_eV": 0.0, "band_gap_with_spin_orbit_eV": 0.0, "magnetic_order": "ferrimagnetic", "kind_of_order_is_decided_in_this_method": false}, "notes_on_the_results": {"notes": ["Both edges belong to the majority spin.", "The structure was relaxed as a metal's, since r²SCAN leaves it no gap.", "The remaining notes are on the crystal's structure and ground state.", "The magnetic order is undecided, since the lowest states are too close to rank with confidence."]}, "run_times": {"this_property": ["HSE06 single point with band energies (12 atoms, 81 k-points, bands at 12 k-points, spin-polarised): 37 min on 16 vCPUs (Intel Xeon).", "HSE06 single point with band energies (12 atoms, 81 k-points, bands at 12 k-points, spin-polarised): 11 min on 32 vCPUs (Intel Xeon).", "PBEsol+U single point, 2 runs (12 atoms, 10 k-points, spin-polarised): 16 to 46 s each on 4 vCPUs (Intel Xeon).", "PBEsol+U search for the lowest filling of the orbitals (12 atoms, 10 k-points, spin-polarised, light settings): 1.8 min on 4 vCPUs (Intel Xeon).", "Together these used 16 vCPU-hours."]}}